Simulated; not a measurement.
{"formula": "SrAu4Bi", "space_group": "F-43m", "property": "orbital make-up of the electronic states", "method": {"name": "r²SCAN, with Löwdin's projections of the states", "program": "our DFT code", "known_error": "In our tests on 61 crystals, our DFT code and VASP agreed within 0.05 eV on a centre and 1 point on a share nine times in ten, but another choice of orbitals often changes a share by 10 to 60% of itself, and typically moves a centre by 0.1 eV, or by 0.3 for an early metal's d and 0.7 for a metal's p."}, "notes": ["Our DFT code projects the states on free atoms' orbitals, made orthogonal by Löwdin's method, and our own script averages over energy, so counts and shares are approximate.", "A shell's centre is the mean energy of the middle 80% of its filled states, over all its element's atoms, and its marks are the means around their 10% and 90% points. Its count includes its share of the bonds, so a formally empty shell has one too.", "Energies are from the Fermi level, and states are counted down to −12 eV, or −17 for Bi 6s and Bi 6p. A shell may have gaps between its marks, so its centre is a mean and needn't be a level. Weight in a distant band can pull a mark far out, and the centre too.", "Densities of states are of both spins, and are converged to about 5%, except beside narrow peaks and in dips. Those at the Fermi level are averaged over about 0.1 eV, so beside a steep edge they take in its tail.", "The empty d shell of Sr is projected on for the shares, and not for the counts.", "The d shell of Sr is wide enough to take in part of the neighbours' states, so its weight at the Fermi level can be too high.", "These states are calculated without spin–orbit coupling, which would split Au 5d and Bi 6p."], "caution": "Some of these results are doubtful; see the notes after them.", "values": {"filled_shells": {"Au 5d": {"electrons_per_atom": 9.8, "centre_eV": -4.28, "lower_mark_eV": -5.8, "upper_mark_eV": -2.7}, "Bi 6s": {"electrons_per_atom": 1.9, "centre_eV": -10.85, "lower_mark_eV": -11.4, "upper_mark_eV": -5.4}, "Bi 6p": {"electrons_per_atom": 3.8, "centre_eV": -2.5, "lower_mark_eV": -5.8, "upper_mark_eV": -0.5}}, "states_at_the_fermi_level_per_eV_per_atom": 0.35, "mean_states_per_eV_per_atom_in_ranges_from_the_fermi_level": {"−1.5 to 0 eV": 0.49, "−0.3 to 0 eV": 0.39, "0 to 0.3 eV": 0.3, "0 to 1.5 eV": 0.28}, "shares_at_the_fermi_level_percent": {"Bi 6p": 31, "Au 5d": 13, "Sr 4d": 10, "Bi 6s": 3, "the rest": 43}, "states_at_the_fermi_level_per_eV_per_atom_of_its_element": {"Sr 4d": 0.21, "Au 5d": 0.067, "Bi 6s": 0.062, "Bi 6p": 0.64}}, "structure": {"cell": {"a": 8.089}, "sites": [["Sr", "4a", 0, 0, 0], ["Au", "16e", 0.6253, 0.6253, 0.6253], ["Bi", "4c", 0.25, 0.25, 0.25]], "relaxed_in": "r²SCAN", "starting_structure": "a calculated one, made by putting other elements into a structure from the Materials Project or the Crystallography Open Database and relaxing it with the learned potential PET-OMat"}, "ground_state": {"method": "r²SCAN", "program": "our DFT code", "energy_above_hull_meV_per_atom": 28, "magnetic_order": "none"}, "notes_on_the_results": {"notes": ["Within 1.5 eV of the Fermi level the density of states, per eV and atom and averaged over about 0.1 eV, is highest (0.91) at +1.45 eV. Within 1.5 eV of the Fermi level it is lowest (0.005) at +0.85 eV.", "The rest of the states lies in shells that aren't named, such as most elements' outer s, or in no orbital, as between the atoms. At the Fermi level it is so large that the named shells are a poor description. Most metals' empty p shells aren't projected on, so their neighbours' counts and shares take in part of that weight.", "The remaining notes are on the crystal's structure and ground state.", "Spin–orbit coupling takes the ground state's density of states at the Fermi level from 0.35 to 0.48 per eV per atom."]}, "run_times": {"this_property": ["Our DFT code, r²SCAN single point with density of states, 2 runs (6 atoms, 8×8×8 k-mesh, 14×14×14 k-mesh for the density of states): 32 s each on 4 vCPUs (AMD EPYC).", "Of these, the runs added for the analysis of the shells (methods run: r²SCAN) used 2.1 vCPU-minutes.", "Of these, the runs added for the analysis of the Fermi level (methods run: r²SCAN) used 2.1 vCPU-minutes.", "A calculation may also rest on runs that weren't added for it."]}}